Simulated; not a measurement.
{"material": "amorphous Hf₀.₈Ti₀.₂O₁.₄₅N₀.₃₆ on Ge", "family": "amorphous insulators on silicon, germanium and other cubic channels", "design": {"channel": "Ge", "host": "Hf", "guest": "Ti", "share": 0.2, "nitrogen": 0.2}, "what": "one cell of amorphous Hf₀.₈Ti₀.₂O₁.₄₅N₀.₃₆", "formula": "Hf28Ti7N12O52", "method": "Quenched from the melt with the learned potential PET-MAD, which also gave the vibrations, and relaxed with its cell in r²SCAN (our DFT code). The gap with vibrations is from one snapshot, so its difference from the gap at rest is noisy. A gap is at Γ. It passes over one filled level for every 20 anions, and up to as many empty ones that are spread over fewer than ten atoms. The optical permittivity is from r²SCAN in VASP.", "check_against_measurements": {"summary": "This method failed its check, against internal photoemission from one group on 12 channels and photoemission from seven groups on silicon. Between channels, a change in the insulator's conduction edge over the channel's valence edge was 0.68 eV off (root mean square), where 0.5 was allowed and predicting no change gives 0.70. A change of insulator was 0.69 eV off for electrons, against 0.64, and 0.87 for holes, against 0.92. Without silica, both were about twice as far off as predicting no change. Against internal photoemission, the conduction edges of insulators other than silica lay 0.5 eV too low on silicon, on average, and 0.5 eV too high on germanium. Barriers for holes were 0.7 eV too high on average, and Al₂O₃'s and HfO₂'s on silicon 0.9 to 2.3 eV too high. Nine of the alloy channels weren't compared, SiGe among them. The channel's gap, which the barrier for electrons subtracts, is unchecked, as are the density, the permittivity and the bonds.", "properties": {}}, "caveats": ["By our own rule, a cell is partly crystallised if its cations' strongest Bragg peak is over half a perfect crystal's. Glassy ones have 0.15 to 0.4 of it, and some lie between.", "The hybrid's gaps of these glasses can miss those of real films by about 2 eV either way. Silica's is 9.9 eV against a measured 8.9 (Afanas'ev and Stesmans, 2000)."], "quench_ps": 14.1, "partly_crystallised": false, "density_g_cm3": 8.385, "optical_permittivity_zz": 4.958, "gap_ev": {"r2scan": 3.265, "hse06": 4.206, "dielectric_dependent_pbe0": 4.537, "dielectric_dependent_pbe0_with_vibrations": 4.462}, "cations": {"Hf": {"anions_around": 6.429, "median_bond_angstrom": 2.117}, "Ti": {"anions_around": 5.429, "median_bond_angstrom": 1.966}}, "largest_force_left_ev_angstrom": 0.038, "structure_from_learned_potential": {"lattice_angstrom": [[10.788, 0.0, 0.0], [0.0, 10.788, 0.0], [0.0, 0.0, 10.788]], "sites_fractional": [["O", 0.2618, 0.8329, 0.1622], ["Hf", 0.9625, 0.6607, 0.811], ["Hf", 0.934, 0.0771, 0.1223], ["O", 0.0861, 0.5579, 0.6962], ["N", 0.2619, 0.472, 0.8872], ["O", 0.6572, 0.8589, 0.2659], ["O", 0.324, 0.2254, 0.0475], ["Hf", 0.8113, 0.5212, 0.4899], ["O", 0.713, 0.8736, 0.7716], ["O", 0.8184, 0.6379, 0.2367], ["Hf", 0.8099, 0.7738, 0.1116], ["O", 0.4794, 0.9205, 0.0919], ["O", 0.8336, 0.6243, 0.6719], ["O", 0.9974, 0.1943, 0.2623], ["N", 0.0087, 0.4936, 0.9292], ["Hf", 0.258, 0.2293, 0.4608], ["O", 0.4059, 0.8483, 0.3499], ["O", 0.5395, 0.3984, 0.1406], ["Hf", 0.7967, 0.8063, 0.615], ["O", 0.2149, 0.4162, 0.1362], ["O", 0.9859, 0.6135, 0.4421], ["Hf", 0.471, 0.505, 0.4648], ["O", 0.2071, 0.2478, 0.8196], ["O", 0.1546, 0.0675, 0.4627], ["Ti", 0.6343, 0.993, 0.1501], ["O", 0.2199, 0.3647, 0.6188], ["O", 0.1477, 0.0235, 0.7112], ["N", 0.148, 0.8232, 0.4108], ["Hf", 0.6423, 0.2795, 0.0107], ["Ti", 0.9508, 0.2947, 0.3917], ["Hf", 0.7519, 0.0414, 0.8584], ["Ti", 0.0238, 0.7308, 0.3067], ["O", 0.7339, 0.6968, 0.4685], ["O", 0.8525, 0.4085, 0.3328], ["O", 0.402, 0.3545, 0.3821], ["O", 0.5174, 0.6314, 0.2955], ["O", 0.9682, 0.8205, 0.7024], ["Hf", 0.1666, 0.24, 0.1602], ["O", 0.6449, 0.4742, 0.3933], ["O", 0.4726, 0.4338, 0.6403], ["O", 0.4919, 0.69, 0.5306], ["Hf", 0.6191, 0.4508, 0.7648], ["Hf", 0.6766, 0.5204, 0.2112], ["O", 0.6788, 0.1334, 0.6838], ["O", 0.9897, 0.9877, 0.9587], ["Hf", 0.2422, 0.9654, 0.3055], ["Hf", 0.123, 0.8776, 0.0452], ["O", 0.6067, 0.6219, 0.8127], ["Hf", 0.5329, 0.0675, 0.5874], ["Ti", 0.128, 0.4175, 0.8001], ["O", 0.7762, 0.4046, 0.0835], ["Hf", 0.3815, 0.4152, 0.0296], ["O", 0.1258, 0.3494, 0.3885], ["N", 0.0346, 0.2306, 0.0235], ["Hf", 0.6122, 0.7747, 0.9041], ["Ti", 0.4876, 0.2145, 0.296], ["O", 0.4023, 0.1006, 0.7897], ["N", 0.3248, 0.1422, 0.3011], ["O", 0.3937, 0.197, 0.5822], ["N", 0.648, 0.9141, 0.522], ["Hf", 0.8339, 0.2647, 0.6744], ["Hf", 0.1201, 0.499, 0.5212], ["O", 0.8374, 0.7049, 0.9433], ["Ti", 0.5948, 0.7872, 0.4184], ["N", 0.7572, 0.3384, 0.8463], ["Hf", 0.4379, 0.7455, 0.1695], ["O", 0.3544, 0.608, 0.0763], ["Hf", 0.3675, 0.2937, 0.7437], ["Hf", 0.158, 0.569, 0.032], ["O", 0.5914, 0.1111, 0.9139], ["Hf", 0.075, 0.919, 0.5713], ["Hf", 0.7587, 0.0412, 0.4174], ["Hf", 0.4212, 0.0754, 0.9873], ["N", 0.9693, 0.8558, 0.1798], ["O", 0.6124, 0.6841, 0.0793], ["N", 0.5514, 0.1513, 0.1402], ["O", 0.8981, 0.9187, 0.4941], ["Hf", 0.3122, 0.9297, 0.7614], ["O", 0.7201, 0.4048, 0.6091], ["N", 0.7237, 0.9216, 0.0187], ["Hf", 0.3199, 0.7662, 0.5061], ["N", 0.5856, 0.1328, 0.4135], ["N", 0.4992, 0.3509, 0.8861], ["O", 0.9854, 0.2978, 0.788], ["O", 0.1112, 0.7293, 0.9327], ["Hf", 0.0644, 0.1281, 0.8471], ["O", 0.8998, 0.0933, 0.7521], ["O", 0.0994, 0.6359, 0.1997], ["O", 0.7845, 0.0624, 0.2383], ["O", 0.4516, 0.8482, 0.8562], ["O", 0.2145, 0.8003, 0.6558], ["O", 0.1382, 0.0397, 0.1632], ["O", 0.3973, 0.9329, 0.5913], ["Ti", 0.9033, 0.3512, 0.9597], ["O", 0.2468, 0.9851, 0.9396], ["O", 0.2836, 0.5816, 0.4702], ["O", 0.8057, 0.1632, 0.0078], ["O", 0.9521, 0.3899, 0.5531], ["O", 0.8571, 0.1816, 0.4906]]}, "structure_after_r2scan": {"lattice_angstrom": [[10.865, 0.008, 0.044], [0.008, 10.794, 0.039], [0.044, 0.039, 10.694]], "sites_fractional": [["O", 0.2608, 0.8322, 0.1625], ["Hf", 0.9643, 0.6604, 0.8095], ["Hf", 0.9332, 0.0765, 0.1258], ["O", 0.0878, 0.5586, 0.6939], ["N", 0.2643, 0.4719, 0.884], ["O", 0.6496, 0.8518, 0.2625], ["O", 0.3233, 0.2247, 0.0502], ["Hf", 0.8111, 0.5233, 0.4837], ["O", 0.7133, 0.8733, 0.7715], ["O", 0.8109, 0.6341, 0.2374], ["Hf", 0.8112, 0.7713, 0.1127], ["O", 0.4784, 0.9212, 0.0917], ["O", 0.8375, 0.6249, 0.6711], ["O", 0.9951, 0.1919, 0.264], ["N", 0.0126, 0.4942, 0.9295], ["Hf", 0.2592, 0.23, 0.4618], ["O", 0.4039, 0.8467, 0.3507], ["O", 0.5384, 0.3948, 0.1396], ["Hf", 0.7973, 0.8059, 0.6143], ["O", 0.2141, 0.4161, 0.1346], ["O", 0.9857, 0.6152, 0.4403], ["Hf", 0.469, 0.5055, 0.4599], ["O", 0.2073, 0.2476, 0.8197], ["O", 0.1563, 0.0689, 0.4633], ["Ti", 0.6344, 0.9901, 0.1495], ["O", 0.2196, 0.3645, 0.6158], ["O", 0.1482, 0.0246, 0.7129], ["N", 0.1479, 0.8252, 0.4127], ["Hf", 0.6445, 0.279, 0.0102], ["Ti", 0.9539, 0.2954, 0.3933], ["Hf", 0.7537, 0.0402, 0.8581], ["Ti", 0.0291, 0.7346, 0.3091], ["O", 0.7312, 0.6979, 0.4701], ["O", 0.857, 0.4073, 0.3328], ["O", 0.4008, 0.3541, 0.3805], ["O", 0.5064, 0.6247, 0.2928], ["O", 0.9671, 0.8218, 0.7035], ["Hf", 0.1639, 0.2412, 0.1609], ["O", 0.6444, 0.4761, 0.3901], ["O", 0.4734, 0.433, 0.6379], ["O", 0.4899, 0.6888, 0.5308], ["Hf", 0.6184, 0.4506, 0.7616], ["Hf", 0.6664, 0.5254, 0.2047], ["O", 0.6821, 0.1317, 0.6809], ["O", 0.9924, 0.9898, 0.9605], ["Hf", 0.2435, 0.9672, 0.306], ["Hf", 0.1234, 0.8784, 0.0451], ["O", 0.6082, 0.6211, 0.81], ["Hf", 0.5319, 0.0668, 0.5929], ["Ti", 0.1306, 0.4182, 0.7993], ["O", 0.7742, 0.4059, 0.0824], ["Hf", 0.3817, 0.4137, 0.0305], ["O", 0.1278, 0.3485, 0.3846], ["N", 0.033, 0.2325, 0.0254], ["Hf", 0.611, 0.7733, 0.9026], ["Ti", 0.4885, 0.2131, 0.2964], ["O", 0.405, 0.0989, 0.7889], ["N", 0.3282, 0.1399, 0.3027], ["O", 0.394, 0.1971, 0.5821], ["N", 0.6479, 0.9149, 0.5231], ["Hf", 0.8363, 0.2683, 0.6759], ["Hf", 0.1198, 0.4988, 0.5188], ["O", 0.8387, 0.7025, 0.9437], ["Ti", 0.5926, 0.7903, 0.422], ["N", 0.7574, 0.3396, 0.846], ["Hf", 0.4341, 0.7462, 0.1696], ["O", 0.3538, 0.6073, 0.0739], ["Hf", 0.3674, 0.2946, 0.7439], ["Hf", 0.1618, 0.5713, 0.0318], ["O", 0.594, 0.1086, 0.914], ["Hf", 0.0736, 0.9218, 0.5734], ["Hf", 0.7596, 0.0466, 0.4229], ["Hf", 0.4226, 0.0764, 0.9875], ["N", 0.9678, 0.8559, 0.1804], ["O", 0.6084, 0.6801, 0.0775], ["N", 0.5521, 0.15, 0.14], ["O", 0.8978, 0.9217, 0.4947], ["Hf", 0.3105, 0.9285, 0.7635], ["O", 0.7222, 0.407, 0.6072], ["N", 0.7228, 0.9175, 0.0183], ["Hf", 0.319, 0.7649, 0.5084], ["N", 0.5854, 0.1337, 0.4156], ["N", 0.4996, 0.348, 0.8854], ["O", 0.9862, 0.3003, 0.7895], ["O", 0.1127, 0.731, 0.9316], ["Hf", 0.0638, 0.1305, 0.8472], ["O", 0.9017, 0.0954, 0.752], ["O", 0.1018, 0.6382, 0.1996], ["O", 0.783, 0.0558, 0.2415], ["O", 0.4507, 0.8449, 0.8557], ["O", 0.2131, 0.8019, 0.6578], ["O", 0.1381, 0.0399, 0.1651], ["O", 0.3982, 0.9313, 0.593], ["Ti", 0.9043, 0.3554, 0.9609], ["O", 0.2494, 0.9856, 0.9422], ["O", 0.2824, 0.5823, 0.4703], ["O", 0.8057, 0.1603, 0.0098], ["O", 0.9539, 0.3925, 0.5531], ["O", 0.8592, 0.1842, 0.4932]]}, "run_times": ["r²SCAN and HSE06 on the channel's crystal in our DFT code (8 atoms): 44 s on 16 vCPUs (Intel Xeon).", "melt, quench and vibrations of the glass with PET-MAD, 6 runs (99 atoms): 696 to 803 s each on 4 vCPUs (Intel Xeon).", "r²SCAN relaxation of the glass in our DFT code, 6 runs (99 atoms): 232 to 465 s each on 16 vCPUs (AMD EPYC, Intel Xeon).", "levels of the glass in our DFT code, once with HSE06 and twice with dielectric-dependent PBE0, 6 runs (99 atoms): 440 to 989 s each on 16 vCPUs (AMD EPYC, Intel Xeon).", "melt and quench of the insulator on the channel with PET-MAD, 10 runs (229 atoms): 404 to 2,013 s each on 16 vCPUs (AMD EPYC, Intel Xeon).", "r²SCAN relaxation of the stack in our DFT code, 10 runs (229 atoms): 400 to 753 s each on 16 vCPUs (AMD EPYC, Intel Xeon)."]}